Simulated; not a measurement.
{"formula": "Hf3Te2", "space_group": "I4/mmm", "property": "dilute substitutional solute", "of": {"solute": "V"}, "method": {"name": "r²SCAN+rVV10 supercell, relaxed in a fixed cell and corrected for its strain", "program": "dft", "known_error": "In pure non-magnetic metals, plain r²SCAN missed 22 measured heats of solution by 0.13 eV on average and up to 0.5, 32 changes of volume by 0.6 Å³ and up to 3.8, with transition metals' the worst, and 18 bindings with a vacancy by 0.07 eV and up to 0.2, and all three heats at saturation were 0.3 to 0.7 eV too high; no compound was checked."}, "notes": ["One atom of V took the place of one of Hf or Te in a supercell of 50 atoms that repeats every 10.8 Å, and the atoms were relaxed in the fixed cell. Each of three unlike sites was calculated.", "An element's sites are numbered in the order in which the structure lists them.", "The values leave out spin–orbit coupling."], "values": {"replaces": "Hf", "site": ["Hf", "2a", 0, 0, 0], "heat_of_solution_from_its_element_eV": 0.41, "chemical_potential_of_the_replaced_atom_for_that_heat_from_its_element_eV": -0.29, "heat_of_solution_at_saturation_eV": 0.41, "change_of_volume_Å3_per_solute_atom": -2.9, "solute_moment_μB": 1.8}, "structure": {"cell": {"a": 3.683, "c": 18.253}, "sites": [["Hf", "2a", 0, 0, 0], ["Hf", "4e", 0, 0, 0.4064], ["Te", "4e", 0, 0, 0.1657]], "relaxed_in": "r²SCAN+rVV10", "starting_structure": "a calculated one from the Materials Project"}, "ground_state": {"method": "r²SCAN+rVV10", "program": "dft", "energy_above_hull_meV_per_atom": 0, "magnetic_order": "none"}, "notes_on_the_results": {"notes": ["Its heat of solution on Hf1 is 0.41 eV, counted from bcc V (space group Im-3m). That is for the growth of the host that favours the solute most, with a chemical potential, counted from the element at 0 K, of −0.29 eV for Hf, in equilibrium with solid Hf₅Te₈ (structure by analogy). The heat would be 0.79 eV on Hf2 and 2.17 eV on Te, in the growth that favours each. So those differences needn't be site preferences. The V prefers the site of Hf1 to that of Te by 2.20 eV where the host is grown poorest in Hf, and the site of Hf1 to that of Te by 1.47 eV where it is poorest in Te. None of the compounds of V that were calculated would form first in that growth, so the heat at saturation is the same. The higher the heat at saturation, the less dissolves.", "With the V on Hf1, relaxing moves the nearest atoms: 2 Te by 0.09 Å inwards; 8 Hf by 0.06 Å inwards. The V stays on the site, and as nearest neighbours has 2 Te at 2.93 Å and 8 Hf at 3.05 Å. By the cell's stress and the host's bulk modulus, each atom of V would shrink the crystal by 2.9 Å³, or 12% of a mean atom's volume. The V has a moment of 1.75 μB. A real solute's may fluctuate or be screened, which this calculation can't show, and its size and heat depend on it. The cell has a net moment of 0.72 μB, along the solute's.", "On Hf2 the V would change the volume by −4.3 Å³, has a moment of 2.06 μB, and has 4 Te at 2.87 Å and 5 Hf at 3.03 to 3.36 Å. On Te it would change the volume by −2.2 Å³, has a moment of 2.67 μB, and has 5 Hf at 2.76 to 3.14 Å.", "No site between the atoms was calculated. Each cell was relaxed again after the V had been pushed 0.3 Å off its place, so that no symmetry could hold it. That gained no more than 0.02 eV. A lower form may still have been missed. Zero-point motion and the entropy of vibrations are left out."]}, "run_times": {"this_property": ["Choice of a supercell: 2 s on 16 vCPUs (AMD EPYC).", "r²SCAN+rVV10 single point (5 atoms, 1,200 k-points): 72 s on 4 vCPUs (AMD EPYC).", "r²SCAN+rVV10 single point, 2 runs (5 atoms, 1,200 k-points): 36 to 77 s each on 4 vCPUs (AMD EPYC).", "r²SCAN+rVV10 single point, 4 runs (50 atoms, spin-polarised): from 1.9 min (18 k-points) to 11 min (120 k-points) on 16 vCPUs (AMD EPYC), summing to 21 min.", "r²SCAN+rVV10 single point, 2 runs (50 atoms, 120 k-points, spin-polarised): 8.8 to 10 min each on 32 vCPUs.", "r²SCAN+rVV10 relaxation in a fixed cell, 12 runs (50 atoms, 18 k-points): from 66 s (4 steps) to 9.1 min (spin-polarised, 10 steps) on 16 vCPUs (AMD EPYC), summing to 48 min.", "Together these used 29 vCPU-hours.", "Its runs, timed or not, include those on the perfect crystal, but not any shared ones behind its elements' energies and its competing phases."]}}